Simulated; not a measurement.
{"formula": "CeNiF6", "space_group": "Fm-3m", "property": "magnetic ordering temperature, exchange couplings and magnons", "method": {"name": "r²SCAN+U (U = 1 eV on Ce and 2.4 eV on Ni) fit to collinear orders' energies, with a classical Monte Carlo", "program": "The DFT code and UppASD 6.0.2", "known_error": "On oxides and fluorides with a U it was mostly too low, and came within a quarter of the measured ordering temperature for 7 of 9 in our first test but only 1 of 11 in a second, where it gave 0.1 to 2 times the measured one, and it was far too high for a ferromagnetic iodide."}, "notes": ["These values belong to the calculated collinear order, which may well not be the real one, and another order would have others.", "The couplings are from the energies of collinear orders, with the relaxed crystal held. 10 runs were made, in cells of up to 32 atoms. The k-meshes have 16 to 36 points.", "The model leaves out anisotropy, which can hold a collinear order against a small gain.", "The Curie–Weiss temperature is much rougher than an ordering temperature, and can have the wrong sign where couplings compete.", "A coupling's neighbours are the number of such pairs that an atom of its first site has, on average.", "With the same couplings, quantum spins S would have mean-field and Curie–Weiss temperatures (S + 1)/S times as large as these classical ones.", "With a U the couplings and magnons may still be too strong. Classical spins order too low, which can hide that in the temperature.", "The remaining notes are on the crystal's structure and ground state.", "In our tests on five chlorides and bromides, the gap in r²SCAN with a U was up to 1.5 eV too narrow. We have tested no fluoride, whose gap may be several eV too narrow.", "r²SCAN+U can choose the wrong magnetic order, or give one to a crystal that really has none."], "caution": "Some of these results are doubtful; see the notes after them.", "structure": {"cell": {"a": 8.311}, "sites": [["Ce", "4a", 0, 0, 0], ["Ni", "4b", 0.5, 0.5, 0.5], ["F", "24e", 0.2606, 0, 0]], "relaxed_in": "r²SCAN+U (U = 1 eV on Ce and 2.4 eV on Ni)", "starting_structure": "a calculated one from the Alexandria database"}, "values": {"curie_temperature_K": null, "mean_field_temperature_K": null, "curie_weiss_temperature_K": 11, "model_keeps_the_order": false, "magnon_bandwidth_meV": null, "mean_spins_with_what_they_induce_μB": {"Ni": 2.0}, "chief_couplings": [{"pair": "Ni–Ni", "distance_Å": 5.88, "neighbours": 12, "J_meV": -0.01}, {"pair": "Ni–Ni", "distance_Å": 8.31, "neighbours": 6, "J_meV": 0.47}]}, "ground_state": {"method": "r²SCAN+U", "program": "dft", "energy_above_hull_meV_per_atom": 50, "magnetic_order": "ferromagnetic", "kind_of_order_is_decided_in_this_method": false}, "notes_on_the_results": {"notes": ["They are fitted to E = −Σ J e·e over pairs of unit vectors, so a positive J favours parallel spins. There are 2 couplings, out to 8.3 Å, which take in those of longer bonds. The fit misses the energies by 0.00 meV per spin, where those energies span 2.8 meV per spin.", "All of one atom's couplings add up to: Ni +2.75 meV.", "Cooled in UppASD, the model ends in a spiral or canted state, 0.06 meV per spin below this order. That gain is 3.9% of the cooled state's energy. In that state the Ni–Ni pairs at 5.88 Å that are parallel in this order have a mean cosine of −0.33.", "In a classical Monte Carlo (UppASD) the cooled state orders at 8.3 K, against 11 K in mean field. Since that state isn't the collinear order that was calculated, neither of its temperatures is given as a value. The order's stiffness depends on distant couplings, which stand in for all longer ones, so the Monte Carlo's figure is rough.", "The remaining notes are on the crystal's structure and ground state.", "The magnetic order is undecided, since the lowest states are too close to rank with confidence."]}, "run_times": {"this_property": ["r²SCAN+U single point, 8 runs (spin-polarised): from 30 s (16 atoms, 32 k-points) to 2.7 min (32 atoms, 16 k-points) on 4 vCPUs, summing to 9.3 min.", "r²SCAN+U single point, 2 runs (32 atoms, 16 k-points, spin-polarised): 31 to 74 s each on 16 vCPUs (Intel Xeon).", "UppASD, classical Heisenberg Monte Carlo temperature scan with the model's ground state (1 spin and 9 couplings per cell, supercells of some thousands of spins): 18 s on 16 vCPUs (AMD EPYC).", "Together these used 70 vCPU-minutes."]}}